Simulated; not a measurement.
{"formula": "CaTeO3", "space_group": "P2_1", "property": "refractive index and optical absorption", "method": {"name": "r²SCAN by independent particles, moved to HSE06's gap, without excitons, local fields, phonons or spin–orbit coupling", "program": "dft", "known_error": "In our tests on 54 crystals with direct gaps over 1.2 eV, it missed the refractive index measured below the gap by 3% on average, while Abbe numbers were about a quarter too high, and absorption near the edge was often only half the measured."}, "notes": ["If p, d or f levels of Te form a band edge, spin–orbit coupling mixes them, which can brighten a weak or forbidden transition, though not one that parity forbids, and can shrink the spread between polarisations.", "The remaining notes are on the crystal's structure and ground state.", "A real form can lie above another if it is made at high pressure or temperature. DFT can also misrank two forms, as r²SCAN puts rutile above anatase, and hcp Co above bcc.", "The gap in r²SCAN is typically 20 to 30% too narrow, by our tests."], "caution": "The crystal's structure or ground state is in some doubt; see the notes after the results.", "values": {"refractive_index_at_long_wavelengths": 1.85, "electronic_permittivity": 3.41, "refractive_index_at_589_nm": 1.89, "refractive_index_at_589_nm_by_polarisation": {"nearly perpendicular to the bc plane": 1.84, "at 8° from c": 1.9, "along b": 1.93}, "birefringence_at_long_wavelengths": 0.078, "birefringence_at_589_nm": 0.086, "abbe_number": 29, "onset_of_direct_absorption_at_1_per_μm_eV": 4.7, "onset_above_band_gap_eV": 0.28, "onset_of_direct_absorption_at_10_per_μm_eV": 4.95, "direct_absorption_at_589_nm_per_μm": 0, "efficiency_of_an_ideal_solar_cell_0.5_μm_thick_by_direct_absorption_percent": 0.0}, "structure": {"cell": {"a": 8.517, "b": 5.684, "c": 11.34, "beta": 110.09}, "sites": [["Ca", "2a", 0.0021, 0, 0.132], ["Ca", "2a", 0.0216, 0.9279, 0.6171], ["Ca", "2a", 0.297, 0.9829, 0.9474], ["Te", "2a", 0.2542, 0.4926, 0.1704], ["Te", "2a", 0.3069, 0.9059, 0.4728], ["Te", "2a", 0.3304, 0.4217, 0.7529], ["O", "2a", 0.0749, 0.395, 0.217], ["O", "2a", 0.1527, 0.2334, 0.7575], ["O", "2a", 0.1531, 0.726, 0.0513], ["O", "2a", 0.1719, 0.1454, 0.4952], ["O", "2a", 0.1821, 0.6733, 0.5157], ["O", "2a", 0.2061, 0.2572, 0.0474], ["O", "2a", 0.2372, 0.6952, 0.7944], ["O", "2a", 0.2397, 0.8764, 0.2997], ["O", "2a", 0.4701, 0.3127, 0.9104]], "relaxed_in": "r²SCAN", "starting_structure": "a calculated one from the Materials Project"}, "ground_state": {"method": "r²SCAN", "program": "dft", "energy_above_hull_meV_per_atom": 16, "magnetic_order": "none"}, "notes_on_the_results": {"notes": ["Every transition is moved up by 0.83 eV, which makes the least direct gap 4.42 eV, as in HSE06. That is also its band gap.", "The transition across r²SCAN's least direct gap, at Γ, is weak: its Kane energy 2|p|²/m is 0.04 eV, as a mean over polarisations. The first transition at that point whose mean Kane energy is 1 eV or more lies 1.39 eV higher.", "Some polarisation reaches 1 per μm at 4.66 eV, and at 4.85 eV all of them do, a spread of 0.19 eV. The first polarisation lies along b and the last at 32° from c, 90° apart.", "Up to 11 eV, the mean ε₂, smoothed, has peaks of 3.5 at 6.2 eV and 4.2 at 8.7 eV.", "The onsets share the error of HSE06's gap. In our tests on crystals other than halides to which it gave 4 to 6 eV, HSE06 missed 14 measured band gaps by 0.4 eV on average, nearly always too narrow, and 28 edges of absorption by as much, either way.", "The remaining notes are on the crystal's structure and ground state.", "The crystal lies 16 meV per atom above another structure of this formula, in space group P4_3."]}, "run_times": {"this_property": ["HSE06 single point with band energies (30 atoms, 12 k-points, bands at 6 k-points): 31 s on 16 vCPUs (AMD EPYC).", "r²SCAN single point with independent-particle optics, 2 runs (30 atoms, 36 k-points): 35 s (1 k-point for the optics, 87 empty bands) and 12 min (133 empty bands) on 16 vCPUs (AMD EPYC).", "Together these used 3.5 vCPU-hours."]}}